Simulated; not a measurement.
{"formula": "RaSnS3", "space_group": "Pnma", "property": "relaxed structure and formation energy", "method": {"name": "r²SCAN+rVV10", "program": "dft", "known_error": "On compounds with a large volume per atom in our tests, it missed measured formation enthalpies by 0.06 eV per atom and volumes by 1.7% on average."}, "notes": ["A learned potential took the relaxation's first steps, and DFT finished it. No distortion of lower symmetry was looked for, except any that an order of spins or orbitals brings, so the crystal may be unstable against one.", "The values with spin–orbit coupling rest on a further run, with no atom moved. All the others leave it out.", "The hull is built from a list of measured and predicted phases of these elements, in the same method. Most of those were relaxed by a learned potential and then loosely by DFT, which in a few left the potential's cell as it was.", "A label such as S1 counts that element's sites, in the structure's order.", "The formation energy is relative to bcc Ra, grey Sn and orthorhombic S₈.", "Our list of phases has no other structure of this formula, so none was compared.", "Nearly all the compounds of Ra from which the hull is built are copies of like elements' compounds, so a missing competing phase is likelier than usual.", "Radium has no stable isotope, so this crystal is radioactive.", "The gap in r²SCAN+rVV10 is typically 20 to 30% too narrow, by our tests."], "structure": {"cell": {"a": 8.723, "b": 3.965, "c": 14.82}, "sites": [["Ra", "4c", 0.0743, 0.25, 0.1727], ["Sn", "4c", 0.3356, 0.25, 0.9438], ["S", "4c", 0.2169, 0.25, 0.7939], ["S", "4c", 0.3317, 0.25, 0.5023], ["S", "4c", 0.4721, 0.25, 0.0989]], "relaxed_in": "r²SCAN+rVV10", "before_relaxation": {"source": "a guess, made by putting other elements into another crystal's structure, with its cell estimated from like compounds, by learned potentials and a fit to DFT's volumes", "space_group": "Pnma", "cell": {"a": 8.774, "b": 4.012, "c": 14.916}, "sites": [["Ra", "4c", 0.0684, 0.25, 0.173], ["Sn", "4c", 0.3399, 0.25, 0.9429], ["S", "4c", 0.2206, 0.25, 0.7936], ["S", "4c", 0.3242, 0.25, 0.502], ["S", "4c", 0.4721, 0.25, 0.098]]}}, "values": {"formation_energy_eV_per_atom": -1.314, "energy_above_hull_meV_per_atom": 5, "cohesive_energy_eV_per_atom": 4.19, "band_gap_eV": 1.21, "gap_is_direct": false, "least_direct_gap_eV": 1.37, "density_g_per_cm3": 5.71, "volume_Å3_per_atom": 25.63, "magnetic_order": "none", "formation_energy_with_spin_orbit_eV_per_atom": -1.31, "band_gap_with_spin_orbit_eV": 1.2, "least_direct_gap_with_spin_orbit_eV": 1.33, "dimensions_of_bonding": 3, "is_polar": false, "nearest_neighbours_Å": {"Sn–S": 2.45, "Ra–S": 3.24}, "neighbours": {"Ra": "9 S at 3.24 to 3.64 Å", "Sn": "6 S at 2.45 to 2.67 Å [SnS₆ octahedron, angles 82 to 99°]", "S1": "1 Sn at 2.45 Å and 4 Ra (2 at 3.24 and 2 at 3.26 Å)", "S2": "2 Sn at 2.61 Å (99° apart) and 3 Ra (2 at 3.31 and 1 at 3.35 Å)", "S3": "3 Sn (1 at 2.59 and 2 at 2.67 Å) and 2 Ra at 3.50 and 3.64 Å"}, "shortest_distances_of_other_pairs_Å": {"Sn–Sn": 3.86, "Ra–Ra": 3.97}, "lowest_mixture_of_other_formulas": [{"formula": "RaSn2S5", "space_group": "Pccn", "share_of_atoms": 0.533, "formation_energy_eV_per_atom": -1.027, "structure_is_by_analogy": true}, {"formula": "Ra2SnS4", "space_group": "P2_1/c", "share_of_atoms": 0.467, "formation_energy_eV_per_atom": -1.653, "structure_is_by_analogy": true}], "energy_above_that_mixture_meV_per_atom": 5}, "notes_on_the_results": {"notes": ["Through its 9 S, Ra shares faces with 4 Ra and 1 Sn, edges with 2 Ra and 4 Sn, and corners with 4 Ra and 5 Sn. Through its 6 S, Sn shares a face with 1 Ra, edges with 4 Ra and 4 Sn, and corners with 5 Ra.", "The relaxed crystal is itself among the listed phases, one built by analogy with a form of BaSnS₃.", "No moments survive from a start with parallel spins.", "The band gap is indirect, from a point near k = (0, 0.12, 0) to a point near k = (0.36, 0, 0). The least direct gap lies at a point near k = (0.17, 0, 0). Here k is in the reciprocal axes of the conventional cell."]}, "run_times": {"relaxation_and_ground_state": ["The learned potential PET-MAD, first guess at the structure, which DFT may not use (20 atoms): 9 s on 4 vCPUs (Intel Xeon).", "r²SCAN+rVV10 single point, 2 runs (20 atoms): 44 s (12 k-points) and 2.8 min (20 k-points, spin-polarised) on 4 vCPUs (Intel Xeon).", "r²SCAN+rVV10 single point (20 atoms, 84 k-points): 35 s on 16 vCPUs (Intel Xeon).", "r²SCAN+rVV10 relaxation (20 atoms, 20 k-points, 8 steps): 2.0 min on 16 vCPUs (Intel Xeon).", "r²SCAN+rVV10 single point with band energies, 2 runs (20 atoms, 20 k-points): 22 s (bands at 46 k-points) and 27 s (bands at 21 k-points) on 16 vCPUs (Intel Xeon).", "r²SCAN+rVV10 single point with band energies (20 atoms, 20 k-points, bands at 7 k-points): 68 s on 4 vCPUs (Intel Xeon).", "r²SCAN+rVV10+SOC single point with band energies (20 atoms, 12 k-points, bands at 13 k-points): 4.1 min on 16 vCPUs (Intel Xeon).", "Together these used 2.3 vCPU-hours."]}}